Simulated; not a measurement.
{"step": "Ru(acac)3* → Ru(CH3C(O)CHC(CH2)O)(acac)2* + H*", "abbreviations": {"acac": "acetylacetonate, C5H7O2"}, "face": "RuAl(110)", "about": "Part of a network of reactions for the thermal atomic layer deposition of RuAl on itself. The slab was cut from the crystal at rev-vdW-DF2's lattice (a = 2.993 Å), and is 6.3 Å thick, with its lowest 50% of atoms held and Al and Ru outermost. In rev-vdW-DF2 its surface energy is 42% above that of the lowest face that was tried, (100), at chemical potentials midway between those of the film's equilibria with its two neighbouring solids. In rev-vdW-DF2's tests of this slab with Cl, CO and an adatom, a finer k-mesh than the energies' moved an energy of adsorption by up to 0.007 eV (0.4%), a wider cell (where the site was the same) by 0.01 eV (0.6%), and more held layers by 0.05 eV (2.7%), where the percentages are of those energies' mean size. The clean slab has no moment in rev-vdW-DF2, but r²SCAN+rVV10 has a magnetic state that is 1 meV an atom lower, which isn't used.", "method": "Plane-wave PAW DFT in our DFT code. rev-vdW-DF2 made the structures and vibrations, from starts that learned potentials proposed, and r²SCAN+rVV10, optB88-vdW and RPBE are single points on those structures. optB88-vdW is close kin to rev-vdW-DF2, so their agreement shows little, and RPBE has no dispersion, so it binds large fragments too weakly. A star marks what is adsorbed. Each fragment is alone in its cell on a clean face, where a film that grows is crowded and rough. Energies are electronic, with no zero-point energy unless they say so. The slab is Al56Ru56, with its lowest 56 atoms held, in a cell of 1.77 nm² by 27.5 Å, with a dipole correction. Its k-mesh is 2×2 shifted for structures and 3×3 shifted for energies, which are extrapolated from a Gaussian smearing of 0.2 eV. Each energy had a search for lower electronic states. rev-vdW-DF2's also tested for a magnet, and the other methods have spin only where it found one. Wavenumbers are with the slab held still, so by the reduced mass the stretch of a bond to one of its atoms is too low, by up to about half where that atom is much the lighter. Reactants and products are each at their lowest found, and apart, from runs that aren't among those timed here. For a metal complex that any cycle doses, a whole silane, H2, O2, O3 and N2O, that is only among the forms in which it lands from the gas. Free molecules and solids were relaxed in rev-vdW-DF2 too, in cells and meshes of their own, and each method has one cutoff for them and the slab. Atoms count as bonded within 1.22 times the sum of their covalent radii plus 0.1 Å, and hollows of different stacking aren't told apart.", "search": "The learned potential PET-MAD began 18 scans and 40 guesses with the bonds half made, and refined the lowest, which it also tried at 24 other places. Another learned potential climbed from 32 copies of the lowest tops. A second search began from a low pose of Ru(acac)3* that DFT had relaxed. DFT tried 5 of the lowest paths, and a lower one may exist. Moves between sites and conformers are taken to be faster than the step. One calculator jumped between all these structures, which is the likely cause of any warning on its trajectory's energy.", "known_errors": ["Against 15 barriers of small molecules on Ru, Rh, Ir and NiAl, derived from measurements (three are those of functionals that match molecular beams, one of them RPBE), the mean absolute error was 0.41 eV (46% of the mean size) in rev-vdW-DF2, 0.50 (55%) in r²SCAN+rVV10, 0.35 (39%) in optB88-vdW and 0.16 (18%) in RPBE. On average rev-vdW-DF2 put the 7 from the gas 0.56 eV (77%) too low, the 5 splittings on the surface 0.29 eV (31%) too low and the 3 recombinations 0.28 eV (22%) too high. In rev-vdW-DF2, 29 differences between them of over 0.2 eV (0.87 on average) were 58% off, and 86% had the right sign. So rev-vdW-DF2 missed our pass mark (0.2 eV and 25%, with differences under 50% off and 85% right in sign). RPBE met it. Trends between faces are barely tested. No measured case had a halogen, a precursor or a large ligand, or was on Mo or a silicide.", "In all 26 whole reactions that were checked against tabulated enthalpies (of metal halides, carbonyls and RuO₄), all four methods put the way from the gaseous precursor to the film too far uphill, by a mean 1.6 to 1.9 eV a molecule (47% to 57% of the mean size). Their spread doesn't show this error, and how it's shared among the steps is unknown.", "A random 162 steps were searched again on PET-MAD alone, about three times as hard and from another seed. In rev-vdW-DF2 its top was over 0.1 eV lower (about 14% of a typical barrier) in 24, and that much higher in 11. Only 10 of the lower ones were converged saddles that lead to the products, and those were at most 0.5 eV lower.", "As a test of the program alone, VASP made r²SCAN+rVV10 single points on the same structures for 1099 steps of smaller fragments without spin. Its barriers differed from our DFT code's by a mean 0.004 eV (0.6% of their mean size), and by at most 0.03."], "outcome": "The top is a saddle that was converged on DFT's forces, with a negative curvature along its mode. DFT relaxations from its two sides gave the structures before and after it. Those could stop at 0.05 eV/Å, so either may be a shelf and no true minimum.", "top_above_the_reactants_eV": {"rev-vdW-DF2": 0.32, "r²SCAN+rVV10": 0.26, "optB88-vdW": 0.45, "RPBE": 0.62, "range": "0.36 eV, 87% of their mean size (0.19 eV without RPBE)"}, "top_above_the_free_molecule_eV": {"rev-vdW-DF2": -3.67, "r²SCAN+rVV10": -4.14, "optB88-vdW": -3.56, "RPBE": 0.63, "range": "4.77 eV, 159% of their mean size (0.58 eV without RPBE)", "signs": "differ, but only by RPBE's"}, "reaction_energy_eV": {"rev-vdW-DF2": -0.62, "r²SCAN+rVV10": -0.81, "optB88-vdW": -0.34, "RPBE": 0.42, "range": "1.23 eV, 225% of their mean size (0.47 eV without RPBE)", "signs": "differ, but only by RPBE's"}, "rates": {"about": "By transition-state theory, at kT/h over the highest in free energy of the top and the two sides, with no tunnelling, diffusion or count of equivalent paths. Where two fragments meet, a constant is per site, and is to be multiplied by both coverages. The adsorbate's atoms vibrate harmonically on a rigid slab, with imaginary modes and those under 50 cm⁻¹ raised to that, which understates the entropy of what is loosely bound.", "°C": [200, 300, 400], "forward": {"rev-vdW-DF2_zero_point_change_to_the_top_eV": -0.13, "rev-vdW-DF2_prefactor_over_the_top_at_300_°C_per_s": "1.5e+12", "log10_rate_constant_per_s": {"rev-vdW-DF2": [10.2, 10.5, 10.8], "r²SCAN+rVV10": [10.8, 11.0, 11.2], "optB88-vdW": [8.8, 9.4, 9.8], "RPBE": [6.9, 7.9, 8.5], "range": [3.9, 3.1, 2.7], "range_without_RPBE": [2.0, 1.6, 1.4]}}, "backward": {"rev-vdW-DF2_zero_point_change_to_the_top_eV": 0.06, "rev-vdW-DF2_prefactor_over_the_top_at_300_°C_per_s": "3.4e+14", "log10_rate_constant_per_s": {"rev-vdW-DF2": [3.8, 5.7, 7.1], "r²SCAN+rVV10": [2.4, 4.5, 6.0], "optB88-vdW": [5.3, 7.0, 8.1], "RPBE": [11.7, 12.2, 12.6], "range": [9.3, 7.7, 6.6], "range_without_RPBE": [2.9, 2.5, 2.1]}}, "from_the_gas": {"about": "Of an ideal gas that is trapped at every collision, and then either leaves or takes this step, on 15 sites a nm².", "collisions_per_site_and_s_at_10_Pa": [4000.0, 3700.0, 3400.0], "log10_chance_per_collision": {"rev-vdW-DF2": [0.0, 0.0, 0.0], "r²SCAN+rVV10": [0.0, 0.0, 0.0], "optB88-vdW": [0.0, 0.0, 0.0], "RPBE": [-15.4, -14.6, -13.9], "range": [15.4, 14.6, 13.9], "range_without_RPBE": [0.0, 0.0, 0.0]}}}, "in_rev-vdW-DF2": {"apart": {"Ru(acac)3*": "Ru to 1 Al and 2 Ru; C to 1 Ru (×4); O to 1 Al (×3); O to 1 Ru", "Ru(CH3C(O)CHC(CH2)O)(acac)2*": "Ru to 2 Al and 1 Ru; C to 1 Ru (×7); C to 1 Al and 1 Ru (×2); O to 1 Al (×2); O to 1 Al and 1 Ru (×2)", "H*": "H to 2 Ru"}, "along_the_path": {"before": {"eV_against_the_top_on_the_structures_mesh": -0.06, "parting_C2–H3_Å": 1.21, "bonded": "Ru to 1 Al and 1 Ru; C to 1 Ru (×6); H to 1 Ru; O to 1 Al (×3); O to 1 Ru"}, "top": {"eV_against_the_top_on_the_structures_mesh": 0.0, "parting_C2–H3_Å": 1.46, "bonded": "Ru to 1 Al and 1 Ru; C to 1 Ru (×6); H to 1 Ru; O to 1 Al (×3); O to 1 Ru"}, "after": {"eV_against_the_top_on_the_structures_mesh": -0.54, "parting_C2–H3_Å": 2.37, "bonded": "Ru to 1 Al and 1 Ru; C to 1 Ru (×4); H to 2 Ru; O to 1 Al (×3); C to 1 Al and 1 Ru; O to 1 Ru"}}, "at_the_top": {"bonds_to_the_slab_Å": {"Ru1–Ru(s)": [2.4], "Ru1–Al(s)": [2.86], "C2–Ru(s)": [2.29], "H3–Ru(s)": [1.7], "C6–Ru(s)": [2.29], "O7–Al(s)": [1.86], "C8–Ru(s)": [2.2], "C10–Ru(s)": [2.24], "O15–Al(s)": [1.84], "C22–Ru(s)": [2.29], "C24–Ru(s)": [2.24], "O29–Al(s)": [1.95], "O43–Ru(s)": [2.32]}, "own_bonds_Å": {"C2–C6": 1.45, "Ru1–O7": 2.03, "C6–O7": 1.39, "C6–C8": 1.46, "C8–C10": 1.44, "C10–C11": 1.51, "C10–O15": 1.36, "C16–C20": 1.51, "Ru1–O21": 2.04, "C20–O21": 1.28, "C20–C22": 1.44, "C22–C24": 1.45, "C24–C25": 1.52, "Ru1–O29": 2.1, "C24–O29": 1.41, "C30–C34": 1.51, "Ru1–O35": 2.11, "C34–O35": 1.28, "C34–C36": 1.41, "C36–C38": 1.4, "C38–C39": 1.5, "Ru1–O43": 2.04, "C38–O43": 1.3}, "bader_charge_e": -2.2, "bader_charges_e": {"Ru1": 1.15, "C2": -0.1, "C6": 0.42, "O7": -1.24, "C8": -0.11, "C10": 0.53, "C11": 0.01, "O15": -1.27, "C16": 0.0, "C20": 0.75, "O21": -1.09, "C22": -0.13, "C24": 0.36, "C25": 0.01, "O29": -1.2, "C30": 0.02, "C34": 0.77, "O35": -1.09, "C36": -0.04, "C38": 0.69, "C39": 0.01, "O43": -1.09}, "work_function_eV": {"clean": 4.91, "with_it": 3.77}, "d_band_centre_of_the_bonded_atoms_when_clean_eV": -0.83, "largest_move_of_a_slab_atom_Å": 0.29, "wavenumbers_cm-1": "789i 30 48 58 70 75 79 84 93 102 114 126 130 159 162 168 183 186 206 215 234 239 245 248 256 266 278 284 300 307 310 315 339 349 358 383 387 404 420 423 431 436 467 490 506 530 536 563 590 594 617 635 640 663 674 776 795 818 851 856 879 886 899 909 935 964 966 987 988 998 999 1007 1010 1013 1013 1040 1075 1081 1114 1195 1196 1228 1242 1243 1247 1257 1335 1335 1341 1343 1354 1358 1363 1390 1398 1399 1405 1411 1413 1414 1423 1424 1428 1429 1432 1472 1486 1518 1755 2691 2874 2881 2915 2922 2938 2953 2959 2973 2997 3004 3009 3011 3034 3036 3043 3047 3049 3080 3107", "structure_Å": "Ru1 0.00 0.00 2.12; C2 2.42 -2.64 2.49; H3 3.44 -2.24 1.54; H4 2.49 -1.67 2.99; H5 2.93 -3.45 3.02; C6 1.10 -2.97 2.00; O7 0.13 -2.00 1.82; C8 0.53 -4.30 2.13; H9 1.18 -5.06 2.58; C10 -0.87 -4.66 2.05; C11 -1.33 -5.92 2.73; H12 -0.53 -6.66 2.86; H13 -2.18 -6.40 2.18; H14 -1.75 -5.65 3.72; O15 -1.88 -3.76 1.87; C16 0.10 4.13 3.37; H17 -0.99 4.23 3.31; H18 0.58 4.98 2.86; H19 0.40 4.15 4.44; C20 0.53 2.81 2.77; O21 -0.36 1.91 2.74; C22 1.90 2.69 2.36; H23 2.51 3.54 2.70; C24 2.69 1.50 2.12; C25 3.98 1.38 2.90; H26 4.53 2.33 2.92; H27 3.73 1.08 3.94; H28 4.64 0.61 2.48; O29 2.08 0.24 2.02; C30 0.05 -1.02 6.35; H31 -0.76 -1.30 7.03; H32 0.80 -1.83 6.34; H33 0.55 -0.12 6.73; C34 -0.43 -0.78 4.94; O35 0.47 -0.35 4.14; C36 -1.78 -1.06 4.64; H37 -2.38 -1.43 5.47; C38 -2.47 -0.96 3.42; C39 -3.91 -1.37 3.35; H40 -4.53 -0.51 3.06; H41 -4.03 -2.14 2.56; H42 -4.26 -1.78 4.31; O43 -1.97 -0.50 2.31; Al(s) -0.05 -1.88 -0.03; Ru(s) 0.00 0.79 -0.15; Ru(s) 2.54 -2.81 0.22; Ru(s) 0.05 -4.65 0.01; Al(s) -2.50 -3.52 0.16; Ru(s) 2.38 2.49 0.13; Al(s) 2.48 -0.16 0.15; Ru(s) -2.50 -0.88 0.08"}}, "notes": ["Whatever has over nine atoms other than H is in a wider cell than the rest. Each energy is taken against its own cell's clean slab."], "run_times": ["a search for a fragment's poses with the learned potential PET-MAD (155 atoms): 2,307 s on 16 vCPUs (Intel Xeon).", "a search for a step's saddles with the learned potential PET-MAD, 2 runs (155 atoms): 1,267 to 2,961 s each on 16 vCPUs (AMD EPYC).", "rev-vdW-DF2 search for a saddle and its ends in our DFT code, with the learned potential PET-MAD choosing the steps, 2 runs (155 atoms): 1,756 to 3,030 s each on 16 vCPUs (AMD EPYC, Intel Xeon).", "rev-vdW-DF2 relaxation of a slab in our DFT code (112 atoms): 59 s on 16 vCPUs (Intel Xeon).", "rev-vdW-DF2 single point on a slab in our DFT code, with a search for lower electronic states, 3 runs (112 to 155 atoms): 66 to 857 s each on 16 vCPUs (AMD EPYC, Intel Xeon).", "r²SCAN+rVV10 single point on a slab in our DFT code, with a search for lower electronic states, 2 runs (112 to 155 atoms): 235 to 416 s each on 16 vCPUs (AMD EPYC).", "optB88-vdW single point on a slab in our DFT code, with a search for lower electronic states, 2 runs (112 to 155 atoms): 145 to 193 s each on 16 vCPUs (Intel Xeon).", "RPBE single point on a slab in our DFT code, with a search for lower electronic states, 2 runs (112 to 155 atoms): 84 to 119 s each on 16 vCPUs (Intel Xeon).", "searches for saddles and their ends with a learned potential, and not DFT (155 atoms): 16 s on one shared H100.", "rev-vdW-DF2 force constants of an adsorbate by finite differences in our DFT code, 8 runs (155 atoms): 842 to 2,668 s each on 16 vCPUs (AMD EPYC, Intel Xeon)."]}